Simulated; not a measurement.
{"formula": "C5H6N2O2S", "space_group": "P-1", "property": "orbital make-up of the electronic states", "method": {"name": "r²SCAN+rVV10, with Löwdin's projections of the states", "program": "our DFT code", "known_error": "In our tests on 61 crystals, our DFT code and VASP agreed within 0.05 eV on a centre and 1 point on a share nine times in ten, but another choice of orbitals often changes a share by 10 to 60% of itself, and typically moves a centre by 0.1 eV, or by 0.3 for an early metal's d and 0.7 for a metal's p."}, "notes": ["Our DFT code projects the states on free atoms' orbitals, made orthogonal by Löwdin's method, and our own script averages over energy, so counts and shares are approximate.", "A shell's centre is the mean energy of the middle 80% of its filled states, over all its element's atoms, and its marks are the means around their 10% and 90% points. Its count includes its share of the bonds, so a formally empty shell has one too.", "Energies are from the valence-band top, and states are counted down to −12 eV. A shell may have gaps between its marks, so its centre is a mean and needn't be a level. Weight in a distant band can pull a mark far out, and the centre too.", "The shares of the highest filled and the lowest empty state are means over any states that are degenerate with them. Those within 0.3 eV can differ, since a flatter band nearby can outweigh that state.", "The rest of the states lies in shells that aren't named, such as most elements' outer s, or in no orbital, as between the atoms.", "The remaining notes are on the crystal's structure and ground state.", "In a crystal of molecules, the gap in r²SCAN+rVV10 was typically 35 to 45% narrower than by G₀W₀ in our tests."], "caution": "Some of these results are doubtful; see the notes after them.", "values": {"filled_shells": {"C 2p": {"electrons_per_atom": 2.9, "centre_eV": -4.43, "lower_mark_eV": -9.4, "upper_mark_eV": -0.6}, "H 1s": {"electrons_per_atom": 0.6, "centre_eV": -5.82, "lower_mark_eV": -9.8, "upper_mark_eV": -2.6}, "O 2p": {"electrons_per_atom": 4.8, "centre_eV": -2.73, "lower_mark_eV": -6.4, "upper_mark_eV": -1.2}, "N 2p": {"electrons_per_atom": 3.9, "centre_eV": -3.71, "lower_mark_eV": -8.7, "upper_mark_eV": -0.2}, "S 3p": {"electrons_per_atom": 1.6, "centre_eV": -6.84, "lower_mark_eV": -10.1, "upper_mark_eV": -3.8}}, "shares_within_0.3_eV_of_the_valence_band_top_percent": {"N 2p": 46, "C 2p": 35, "O 2p": 7, "H 1s": 4, "the rest": 8}, "shares_within_0.3_eV_of_the_conduction_band_bottom_percent": {"C 2p": 73, "N 2p": 17, "S 3p": 2, "O 2p": 2, "the rest": 6}, "shares_of_the_highest_filled_state_percent": {"N 2p": 43, "C 2p": 40, "O 2p": 7, "H 1s": 3, "the rest": 7}, "shares_of_the_lowest_empty_state_percent": {"C 2p": 69, "N 2p": 24, "S 3p": 1, "O 2p": 1, "the rest": 6}}, "structure": {"cell": {"a": 4.956, "b": 6.881, "c": 9.616, "alpha": 108.04, "beta": 94.7, "gamma": 95.42}, "sites": [["C", "2i", 0.0578, 0.2966, 0.2546], ["C", "2i", 0.0885, 0.3018, 0.4008], ["C", "2i", 0.1465, 0.8407, 0.8445], ["C", "2i", 0.2755, 0.9486, 0.6436], ["C", "2i", 0.3152, 0.9677, 0.7921], ["H", "2i", 0.0591, 0.3443, 0.8484], ["H", "2i", 0.0805, 0.743, 0.3337], ["H", "2i", 0.1701, 0.8464, 0.9588], ["H", "2i", 0.2509, 0.404, 0.4791], ["H", "2i", 0.4043, 0.0473, 0.6005], ["H", "2i", 0.4737, 0.0819, 0.8638], ["O", "2i", 0.2703, 0.3855, 0.0423], ["O", "2i", 0.485, 0.465, 0.7035], ["N", "2i", 0.0785, 0.8168, 0.5482], ["N", "2i", 0.1121, 0.68, 0.2245], ["S", "2i", 0.2644, 0.4759, 0.1984]], "relaxed_in": "r²SCAN+rVV10", "starting_structure": "a measured one from the Crystallography Open Database"}, "ground_state": {"method": "r²SCAN+rVV10", "program": "our DFT code", "energy_above_hull_meV_per_atom": 255, "magnetic_order": "none"}, "notes_on_the_results": {"notes": ["What a shell has below the lowest energy that is counted, as in the 2s bands of N, O and F, is left out, so its count can be short. That limit may run through a band here, so the marks and centres of S 3p may depend on it."]}, "run_times": {"this_property": ["Our DFT code, r²SCAN+rVV10 single point with density of states (32 atoms, 60 k-points, 648-point k-mesh for the density of states): 54 s on 16 vCPUs (AMD EPYC)."]}}